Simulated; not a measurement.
{"formula": "FeP4", "space_group": "P2_1/c", "property": "point defect", "of": {"defect": "Se on P's site", "site": ["P", "4e", 0.0725, 0.7249, 0.8644]}, "method": {"name": "HSE06 supercell at one k-point, with the atoms held where r²SCAN left them after a search in PBEsol, and corrected for its size", "program": "VASP 6.6.1, with our DFT code for the band gap and the permittivities, our DFT code for the step to the valence-band top, and pydefect 0.10.1 for the correction", "known_error": "Twenty donors' levels were 0.13 eV from measured ones on average, but the eight deeper than 0.1 eV were 0.3 off and the worst 1.2. Any check of this hybrid's levels against measurement, here or in the notes, used r²SCAN's step from the supercell's highest filled level to the valence-band top. None was repeated with the hybrid's own step, which is used here. That step is calculated in our DFT code, and is taken to be the same in VASP."}, "notes": ["Only the nearest neighbours are listed, so longer bonds may be left out.", "HSE06 may make the gap of a non-magnetic compound of Fe far too wide, as it does pyrite's by over 1 eV, so levels may lie nearer one edge or both than is given.", "The remaining notes are on the crystal's structure and ground state.", "A real form can lie above another if it is made at high pressure or temperature. DFT can also misrank two forms, as r²SCAN puts rutile above anatase, and hcp Co above bcc.", "r²SCAN puts the magnetic metals Cr, Fe and Co too low in energy beside many of their compounds, so one that has been made can seem unstable, most of all where that element is among its competing phases.", "The gap in r²SCAN is typically 20 to 30% too narrow, by our tests."], "caution": "Some of these results are doubtful; see the notes after them.", "structure": {"cell": {"a": 4.615, "b": 13.641, "c": 6.997, "beta": 101.57}, "sites": [["Fe", "2a", 0, 0, 0], ["Fe", "4e", 0.1426, 0.1695, 0.3812], ["P", "4e", 0.0725, 0.7249, 0.8644], ["P", "4e", 0.1961, 0.5535, 0.2506], ["P", "4e", 0.2636, 0.6129, 0.6953], ["P", "4e", 0.3455, 0.1072, 0.1465], ["P", "4e", 0.3686, 0.056, 0.5706], ["P", "4e", 0.4927, 0.2195, 0.9686]], "relaxed_in": "r²SCAN", "starting_structure": "a calculated one from the Materials Project"}, "values": {"host_band_gap_eV": 2.04, "stable_charges": [1, 0], "further_charges_may_be_stable": true, "transition_levels": [{"charges": "+1/0", "above_valence_band_eV": null, "below_conduction_band_eV": null}]}, "ground_state": {"method": "r²SCAN", "program": "our DFT code", "energy_above_hull_meV_per_atom": 6, "magnetic_order": "none"}, "notes_on_the_results": {"notes": ["Charges from +1 to −1 were calculated, in a supercell of 120 atoms whose images lie 10.4 Å apart. There, at one mean-value k-point, away from Γ, VASP relaxed twelve defect structures with PBEsol, and then, with r²SCAN, the best at each charge that the defect held. A relaxation stops, often at its first step in the second functional, once it is predicted to gain under 4 meV more in the first or 8 meV in the second, and that gain is counted. One that runs out of steps may have up to 50 meV left. The size correction (after Kumagai and Oba) uses a static permittivity of 19 to 21 by axis. Of three sites it is on the one that is lowest at a charge of +1, by 0.14 and 0.30 eV in PBEsol. Its other charges were started only there, and on another site its levels may differ. Of the six sites that P has, only three were calculated.", "VASP then ran HSE06 on three of the defect's structures and on the perfect cell, with the atoms held. Those are the states that were stable in r²SCAN or might become so, and the hybrid hasn't tested any other charge. The valence-band top is the perfect cell's highest level, moved by HSE06's own step from its k-point to the true top, and the gap of 2.0 eV is HSE06's by our DFT code. The step from the perfect cell's highest filled level to the valence-band top is 0.20 eV, by two HSE06 runs in our DFT code on r²SCAN's structures: the perfect supercell at its one k-point, and the crystal's own cell on a k-mesh. Having only one k-point shifts that level, usually downwards through the exact exchange, and counting the step from it cancels that error.", "A carrier is widely spread in the hybrid. In so small a cell its exchange with itself and the size correction then make its level too deep, so that isn't settled.", "A charge of −1 isn't counted, since its last carriers are probably the band's own, which only so small a cell holds near the defect.", "As the Fermi level rises through the gap, the defect's charge seems to go from +1 to 0, then −1. (+1/0) isn't settled, and came out 1.71 eV above the valence-band top and 0.34 eV below the conduction-band bottom. (0/−1) isn't settled, and came out 1.98 eV above the valence-band top and 0.07 eV below the conduction-band bottom.", "Counting from the valence-band top, the study from r²SCAN's energies, in the same gap, has (+1/0) at 1.92 eV.", "At a charge of +1, it has 2 P at 2.33 to 2.37 Å and 2 Fe at 2.36 to 2.40 Å, where P had 2 P at 2.23 Å and 2 Fe at 2.32 Å. At a charge of 0, with one unpaired electron, it has 2 P at 2.36 Å and 2 Fe at 2.37 to 2.40 Å, where P had 2 P at 2.23 Å and 2 Fe at 2.32 Å. At a charge of −1, it has 2 P at 2.37 Å and 2 Fe at 2.38 to 2.41 Å, where P had 2 P at 2.23 Å and 2 Fe at 2.32 Å.", "At a charge of 0 and −1 a carrier has a wide orbital, which in so small a cell gains up to 0.08 eV too much by exchange with itself, so it may be bound that much less.", "This method has missed carriers that trap themselves on low-spin Co in its oxides, so it may miss one on Fe here, and a level near a band edge may in truth be deeper. At a charge of −1 the extra electrons spread widely from each of the search's usual starting structures that settled in PBEsol, whose conduction band lies too low. So four distorted starting structures were relaxed again at a k-point where that band lies 0.17 eV higher. None gave a settled structure with those electrons localised in the gap. A DX centre isn't ruled out.", "The remaining notes are on the crystal's structure and ground state.", "The crystal lies 6 meV per atom above another structure of this formula, a measured one (COD 1539808) in space group C2/c."]}, "run_times": {"this_property": ["Our DFT code, r²SCAN single point (30 atoms, 20 k-points): 12 s on 4 vCPUs (Intel Xeon 6975P-C).", "Our DFT code, HSE06 single point with band energies (30 atoms, 36 k-points, bands at 7 k-points): 5.0 min on 32 vCPUs (AMD EPYC).", "Our DFT code, r²SCAN single point with band energies (30 atoms, 56 k-points, bands at 4 k-points): 18 s on 4 vCPUs (AMD EPYC).", "Our DFT code, r²SCAN DFPT Γ-point phonons, permittivity and Born charges with their ground state (30 atoms, 56 k-points, further k-points of its own for the field's response): 2.9 min on 16 vCPUs (AMD EPYC).", "pydefect, finite-size charge corrections, 14 runs: 2 to 4 s each on 4 vCPUs, summing to 37 s.", "Our DFT code, HSE06 single point of the perfect supercell for the step to the valence-band top (120 atoms, 1 k-point): 80 s on 16 vCPUs (Intel Xeon).", "Our DFT code, HSE06 single point with band edges for the step to the valence-band top (30 atoms, 48 k-points): 1.9 min on 16 vCPUs (Intel Xeon).", "Its runs, timed or not, include those on the perfect crystal, and the semilocal search for the defect's structures."]}}